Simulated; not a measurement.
{"formula": "RbAgPb2Cl7", "space_group": "I-4m2", "property": "relaxed structure and formation energy", "method": {"name": "r²SCAN+rVV10", "program": "dft"}, "notes": ["The values with spin–orbit coupling rest on a further run, with no atom moved. All the others leave it out. In our tests on four compounds of Pb, formation energies lay 0.12 eV per atom below measured enthalpies on average without the coupling, and 0.03 below with it.", "The hull is built from a list of measured and predicted phases of these elements, in the same method. Most of those were relaxed by a learned potential and then loosely by DFT, which in a few left the potential's cell as it was.", "In our tests the cohesive energies of 22 transition metals missed by 0.4 eV per atom on average, and a compound carries its elements' errors in proportion.", "Without spin–orbit coupling, which lowers free atoms of Tl, Pb, Bi and Po, the cohesive energy is too high.", "The states at the Fermi level are averaged over about 0.1 eV.", "A label such as Cl1 counts that element's sites, in the structure's order.", "The formation energy is relative to bcc Rb, fcc Ag, fcc Pb and Cl₂ molecules.", "Our list of phases has no other structure of this formula, so none was compared."], "caution": "Some of these results are doubtful; see the notes after them.", "values": {"formation_energy_eV_per_atom": -1.301, "energy_above_hull_meV_per_atom": 118, "cohesive_energy_eV_per_atom": 3.06, "band_gap_eV": 0.0, "states_at_fermi_level_per_eV_per_atom": 0.31, "unenhanced_sommerfeld_coefficient_mJ_per_K2_per_mol_of_atoms": 0.73, "density_g_per_cm3": 4.41, "volume_Å3_per_atom": 29.28, "magnetic_order": "none", "formation_energy_with_spin_orbit_eV_per_atom": -1.248, "band_gap_with_spin_orbit_eV": 0.0, "states_at_fermi_level_with_spin_orbit_per_eV_per_atom": 0.31, "dimensions_of_bonding": 3, "is_polar": false, "nearest_neighbours_Å": {"Ag–Cl": 2.72, "Pb–Cl": 2.73, "Rb–Cl": 3.6}, "neighbours": {"Rb": "12 Cl (4 at 3.60, 4 at 3.77 and 4 at 3.85 Å) [RbCl₁₂ cuboctahedron]", "Ag": "6 Cl (4 at 2.72 and 2 at 2.83 Å) [AgCl₆ octahedron]", "Pb": "6 Cl at 2.73 to 2.81 Å [PbCl₆ octahedron, angles 81 to 99°]", "Cl1": "2 Pb at 2.81 Å (180° apart) and 4 Rb at 3.85 Å", "Cl2": "2 Ag at 2.72 Å and 1 Pb at 2.75 Å", "Cl3": "2 Pb at 2.73 Å, 1 Ag at 2.83 Å and 2 Rb at 3.77 Å", "Cl4": "2 Pb at 2.76 Å (161° apart) and 2 Rb at 3.60 Å"}, "shortest_distances_of_other_pairs_Å": {"Ag–Pb": 3.78}, "lowest_mixture_of_other_formulas": [{"formula": "PbCl2", "space_group": "Pnma", "share_of_atoms": 0.545, "formation_energy_eV_per_atom": -1.464, "structure_is_from": "the Materials Project"}, {"formula": "RbAgCl3", "space_group": "Pm-3m", "share_of_atoms": 0.455, "formation_energy_eV_per_atom": -1.366, "structure_is_from": "the Materials Project"}], "energy_above_that_mixture_meV_per_atom": 118}, "structure": {"cell": {"a": 5.442, "c": 21.749}, "sites": [["Rb", "2a", 0, 0, 0], ["Ag", "2c", 0, 0.5, 0.25], ["Pb", "4e", 0, 0, 0.371], ["Cl", "2b", 0, 0, 0.5], ["Cl", "4e", 0, 0, 0.2445], ["Cl", "4f", 0, 0.5, 0.1197], ["Cl", "4f", 0, 0.5, 0.6085]], "relaxed_in": "r²SCAN+rVV10", "before_relaxation": {"source": "a calculated one from the Alexandria database", "space_group": "I-4m2", "cell": {"a": 5.521, "c": 23.1}, "sites": [["Rb", "2a", 0, 0, 0], ["Ag", "2c", 0, 0.5, 0.25], ["Pb", "4e", 0, 0, 0.3757], ["Cl", "2b", 0, 0, 0.5], ["Cl", "4e", 0, 0, 0.2549], ["Cl", "4f", 0, 0.5, 0.1245], ["Cl", "4f", 0, 0.5, 0.6024]]}}, "notes_on_the_results": {"notes": ["DFT reaches this structure both by itself and after a learned potential has taken the relaxation's first steps. No distortion of lower symmetry was looked for, except any that an order of spins or orbitals brings, so the crystal may be unstable against one.", "Through its 6 Cl, Ag shares edges with 4 Pb, and corners with 4 Ag (Ag–Cl–Ag 175°). Through its 6 Cl, Pb shares edges with 2 Ag, and corners with 5 Pb (Pb–Cl–Pb 161 to 180°). That count leaves out Rb.", "No lower state came from starting with parallel or opposed spins.", "Its Fermi level lies about 0.7 eV below a gap of about 2.7 eV, with 1 hole between them for every 11 atoms.", "In our runs, under 1% of the halogen-rich crystals that began from a measured structure were metals without moments. So the real crystal may distort, split its valences or take moments, and have a gap, though HSE06 seldom opened one in such a metal's own structure."], "on_the_method": {"known_error": "On compounds with a large volume per atom in our tests, it missed measured formation enthalpies by 0.06 eV per atom and volumes by 1.7% on average. Its competing phases and elements may have used any of our builds. Put on one zero, their energies agreed within 0.13 meV per atom in nine of ten, but about one magnetic run in fifty ended in another state."}}, "run_times": {"relaxation_and_ground_state": ["The learned potential PET-MAD, first guess at the structure, which DFT may not use (11 atoms): 14 s on 4 vCPUs (AMD EPYC).", "r²SCAN+rVV10 single point, 5 runs (11 atoms): from 14 s (64 k-points, light settings) to 24 s (64 k-points, spin-polarised, light settings) on 4 vCPUs (Intel Xeon), summing to 1.7 min.", "r²SCAN+rVV10 single point, 3 runs: from 8 s (11 atoms, 392 k-points) to 24 s (22 atoms, 32 k-points, spin-polarised, light settings) on 16 vCPUs, summing to 55 s.", "r²SCAN+rVV10 relaxation, 2 runs (11 atoms, 6 steps): 9 s (75 k-points) and 17 s (147 k-points) on 16 vCPUs (Intel Xeon).", "r²SCAN+rVV10 single point with band energies (11 atoms, 147 k-points, bands at 92 k-points): 17 s on 16 vCPUs (Intel Xeon).", "r²SCAN+rVV10 single point with density of states (11 atoms, 64 k-points, 512-point k-mesh for the density of states): 31 s on 16 vCPUs (Intel Xeon).", "r²SCAN+rVV10+SOC single point with density of states (11 atoms, 64 k-points, 512-point k-mesh for the density of states): 86 s on 16 vCPUs (Intel Xeon).", "Together these used 65 vCPU-minutes."]}}